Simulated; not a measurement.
{"formula": "YFe3(BO3)4", "space_group": "P3_121", "property": "effective masses", "method": {"name": "r²SCAN+U without spin–orbit coupling or phonons, as the bare bands' conductivity masses, averaged over each edge's carriers at 300 K", "program": "The DFT code and BoltzTraP2 26.3.1"}, "notes": ["A carrier's mass is the harmonic mean over directions.", "The distance to the next band is the least at one k-point, among the states within 0.1 eV of the edge.", "The moments are held in their order, which a real crystal may have lost at 300 K. Another order, even of nearly the same energy, can halve or double a heavy mass.", "Values are capped at 50 mₑ. A heavier mass is only rough, and the interpolation's noise can make it far too light.", "These masses can depend strongly on the U, and with the same U two codes differed by a quarter in one of our tests. Real carriers in such a crystal may hop as small polarons, which are left out.", "The remaining notes are on the crystal's structure and ground state.", "In our tests on oxides, the gap in r²SCAN with a U missed measured ones by 0.5 eV on average, and was about as often too wide as too narrow.", "r²SCAN+U can choose the wrong magnetic order, or give one to a crystal that really has none."], "caution": "Some of these results are doubtful; see the notes after them.", "values": {"electron_mass_mₑ": "over 50", "electron_masses_by_direction_mₑ": {"in the ab plane": "over 50", "along c": "over 50"}, "electron_density_of_states_mass_mₑ": 23, "effective_density_of_conduction_states_at_300_K_per_cm3": 2.7e+21, "distance_to_the_next_conduction_band_of_its_spin_eV": 0.0, "hole_mass_mₑ": 4.5, "hole_masses_by_direction_mₑ": {"in the ab plane": 4.0, "along c": 5.8}, "hole_density_of_states_mass_mₑ": 4.3, "effective_density_of_valence_states_at_300_K_per_cm3": 2.2e+20, "distance_to_the_next_valence_band_of_its_spin_eV": 0.0}, "structure": {"cell": {"a": 9.53, "c": 7.573}, "sites": [["Y", "3a", 0.3358, 0, "1/3"], ["Fe", "3a", 0.8834, 0, "1/3"], ["Fe", "6c", 0.2105, 0.6631, 0.9868], ["B", "3b", 0.3317, 0, "5/6"], ["B", "3b", 0.7787, 0, "5/6"], ["B", "6c", 0.1274, 0.6778, 0.4827], ["O", "3b", 0.1877, 0, "5/6"], ["O", "3b", 0.9224, 0, "5/6"], ["O", "6c", 0.0051, 0.5311, 0.853], ["O", "6c", 0.1232, 0.8177, 0.5108], ["O", "6c", 0.1452, 0.4747, 0.1561], ["O", "6c", 0.1473, 0.7856, 0.147], ["O", "6c", 0.2797, 0.6991, 0.4541]], "relaxed_in": "r²SCAN+U (U = 2.5 eV on Fe)", "starting_structure": "a calculated one from the Alexandria database"}, "ground_state": {"method": "r²SCAN+U", "program": "dft", "energy_above_hull_meV_per_atom": 15, "magnetic_order": "antiferromagnetic"}, "notes_on_the_results": {"notes": ["Electrons: 95 mₑ in the ab plane and 81 along c, with a harmonic mean of 90. Their density-of-states mass, with all bands and valleys, is 22.9 mₑ. At the edge's own wavevector, the next band of its spin lies 0.04 eV higher. Among the states within 0.1 eV of the edge, that vertical distance falls to zero.", "The magnetic cell is twice as large as the crystal's primitive cell. That folds the bands, so the next band can be the same one, brought from another wavevector."], "on_the_method": {"known_error": "We have no test on magnets or on bands as narrow as its electrons' and holes', whose masses depend strongly on the functional and the U, and whose real carriers often hop as small polarons."}}, "run_times": {"this_property": ["r²SCAN+U single point with band energies, 9 runs (120 atoms, 36 k-points, spin-polarised): from 1.8 min (bands at 12 k-points) to 14 min (bands at 108 k-points) on 16 vCPUs (AMD EPYC), summing to 92 min.", "BoltzTraP2, band interpolation and Boltzmann transport (120 atoms, 82 bands, 158 irreducible k-points): 8 s on 4 vCPUs (AMD EPYC).", "Together these used 24 vCPU-hours."]}}